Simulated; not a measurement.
{"step": "AlBrCl* → AlBr* + Cl*", "face": "γ-TiAl(110)", "about": "Part of a network of reactions for the thermal atomic layer deposition of TiAl on itself. The slab was cut from the crystal at rev-vdW-DF2's lattice (a = 2.808, c = 4.064 Å), and is 8.4 Å thick, with its lowest 57% of atoms held and Al outermost. Its indices are those of the usual four-atom cell, whose a is √2 times that one. In rev-vdW-DF2 it had the lowest surface energy, by only 1 to 3%, of 8 endings of 5 low-index faces that aren't polar, each in its smallest cell, at chemical potentials midway between those of the film's equilibria with its two neighbouring solids. In rev-vdW-DF2's tests of this slab with Cl, CO and an adatom, a finer k-mesh than the energies' moved an energy of adsorption by up to 0.02 eV (1.3%), a wider cell (where the site was the same) by 0.02 eV (1.4%), and more held layers by 0.09 eV (6.0%), where the percentages are of those energies' mean size. The film is taken to be this form of the crystal, though it may grow in another, or be amorphous. The clean slab has no moment in rev-vdW-DF2, but r²SCAN+rVV10 has a magnetic state that is 5 meV an atom lower, which isn't used.", "method": "Plane-wave PAW DFT in our DFT code. rev-vdW-DF2 made the structures and vibrations, from starts that learned potentials proposed, and r²SCAN+rVV10, optB88-vdW and RPBE are single points on those structures. optB88-vdW is close kin to rev-vdW-DF2, so their agreement shows little, and RPBE has no dispersion, so it binds large fragments too weakly. A star marks what is adsorbed. Each fragment is alone in its cell on a clean face, where a film that grows is crowded and rough. Energies are electronic, with no zero-point energy unless they say so. The slab is Al48Ti36, with its lowest 48 atoms held, in a cell of 1.37 nm² by 25 Å, with a dipole correction. Its k-mesh is 2×2 shifted for structures and 3×3 for energies, which are extrapolated from a Gaussian smearing of 0.2 eV. Each energy had a search for lower electronic states. rev-vdW-DF2's also tested for a magnet, and the other methods have spin only where it found one. Wavenumbers are with the slab held still, so by the reduced mass the stretch of a bond to one of its atoms is too low, by up to about half where that atom is much the lighter. Reactants and products are each at their lowest found, and apart, from runs that aren't among those timed here. Atoms count as bonded within 1.22 times the sum of their covalent radii plus 0.1 Å, and hollows of different stacking aren't told apart.", "search": "The learned potential PET-MAD began 18 scans and 40 guesses with the bonds half made, and refined the lowest, which it also tried at 24 other places. Another learned potential climbed from 32 copies of the lowest tops. DFT tried 3 of the lowest paths, and a lower one may exist. Moves between sites and conformers are taken to be faster than the step. One calculator jumped between all these structures, which is the likely cause of any warning on its trajectory's energy.", "known_errors": ["Against 15 barriers of small molecules on Ru, Rh, Ir and NiAl, derived from measurements (three are those of functionals that match molecular beams, one of them RPBE), the mean absolute error was 0.41 eV (46% of the mean size) in rev-vdW-DF2, 0.50 (55%) in r²SCAN+rVV10, 0.35 (39%) in optB88-vdW and 0.16 (18%) in RPBE. On average rev-vdW-DF2 put the 7 from the gas 0.56 eV (77%) too low, the 5 splittings on the surface 0.29 eV (31%) too low and the 3 recombinations 0.28 eV (22%) too high. In rev-vdW-DF2, 29 differences between them of over 0.2 eV (0.87 on average) were 58% off, and 86% had the right sign. So rev-vdW-DF2 missed our pass mark (0.2 eV and 25%, with differences under 50% off and 85% right in sign). RPBE met it. Trends between faces are barely tested. No measured case had a halogen, a precursor or a large ligand, or was on Mo or a silicide.", "In all 26 whole reactions that were checked against tabulated enthalpies (of metal halides, carbonyls and RuO₄), all four methods put the way from the gaseous precursor to the film too far uphill, by a mean 1.6 to 1.9 eV a molecule (47% to 57% of the mean size). Their spread doesn't show this error, and how it's shared among the steps is unknown.", "A random 162 steps were searched again on PET-MAD alone, about three times as hard and from another seed. In rev-vdW-DF2 its top was over 0.1 eV lower (about 14% of a typical barrier) in 24, and that much higher in 11. Only 10 of the lower ones were converged saddles that lead to the products, and those were at most 0.5 eV lower.", "As a test of the program alone, VASP made r²SCAN+rVV10 single points on the same structures for 1099 steps of smaller fragments without spin. Its barriers differed from our DFT code's by a mean 0.004 eV (0.6% of their mean size), and by at most 0.03."], "outcome": "The top is a saddle that was converged on DFT's forces, with a negative curvature along its mode. DFT relaxations from its two sides gave the structures before and after it. Those could stop at 0.05 eV/Å, so either may be a shelf and no true minimum.", "top_above_the_reactants_eV": {"rev-vdW-DF2": 0.34, "r²SCAN+rVV10": 0.38, "optB88-vdW": 0.32, "RPBE": 0.32, "range": "0.06 eV, 18% of their mean size (0.06 eV without RPBE)"}, "reaction_energy_eV": {"rev-vdW-DF2": 0.26, "r²SCAN+rVV10": 0.29, "optB88-vdW": 0.25, "RPBE": 0.22, "range": "0.07 eV, 27% of their mean size (0.04 eV without RPBE)", "signs": "agree"}, "rates": {"about": "By transition-state theory, at kT/h over the highest in free energy of the top and the two sides, with no tunnelling, diffusion or count of equivalent paths. Where two fragments meet, a constant is per site, and is to be multiplied by both coverages. The adsorbate's atoms vibrate harmonically on a rigid slab, with imaginary modes and those under 50 cm⁻¹ raised to that, which understates the entropy of what is loosely bound.", "°C": [200, 300, 400], "forward": {"rev-vdW-DF2_zero_point_change_to_the_top_eV": -0.01, "rev-vdW-DF2_prefactor_over_the_top_at_300_°C_per_s": "3.5e+12", "log10_rate_constant_per_s": {"rev-vdW-DF2": [9.0, 9.6, 10.1], "r²SCAN+rVV10": [8.5, 9.2, 9.7], "optB88-vdW": [9.2, 9.8, 10.2], "RPBE": [9.2, 9.8, 10.2], "range": [0.7, 0.6, 0.5], "range_without_RPBE": [0.7, 0.6, 0.5]}}, "backward": {"rev-vdW-DF2_zero_point_change_to_the_top_eV": 0.0, "rev-vdW-DF2_prefactor_over_the_top_at_300_°C_per_s": "2.4e+12", "log10_rate_constant_per_s": {"rev-vdW-DF2": [11.5, 11.7, 11.8], "r²SCAN+rVV10": [11.4, 11.6, 11.7], "optB88-vdW": [11.7, 11.8, 11.9], "RPBE": [11.4, 11.6, 11.7], "range": [0.3, 0.2, 0.2], "range_without_RPBE": [0.3, 0.2, 0.2]}}}, "in_rev-vdW-DF2": {"apart": {"AlBrCl*": "Al to 4 Al and 1 Ti; Br to 1 Al; Cl to 1 Al", "AlBr*": "Al to 4 Al and 1 Ti", "Cl*": "Cl to 2 Al"}, "along_the_path": {"before": {"eV_against_the_top_on_the_structures_mesh": -0.33, "parting_Al1–Cl3_Å": 2.26, "bonded": "Al to 4 Al and 1 Ti; Br to 1 Al; Cl to 1 Al"}, "top": {"eV_against_the_top_on_the_structures_mesh": 0.0, "parting_Al1–Cl3_Å": 3.39, "bonded": "Al to 4 Al and 1 Ti; Cl to 1 Al"}, "after": {"eV_against_the_top_on_the_structures_mesh": -0.09, "parting_Al1–Cl3_Å": 3.83, "bonded": "Al to 4 Al and 1 Ti; Cl to 2 Al"}}, "at_the_top": {"bonds_to_the_slab_Å": {"Al1–Ti(s)": [2.54], "Al1–Al(s)": [2.75, 2.77, 2.92, 2.94], "Cl3–Al(s)": [2.25]}, "own_bonds_Å": {"Al1–Br2": 2.28}, "bader_charge_e": -1.11, "bader_charges_e": {"Al1": 0.47, "Br2": -0.76, "Cl3": -0.83}, "work_function_eV": {"clean": 4.29, "with_it": 4.83}, "d_band_centre_of_the_bonded_atoms_when_clean_eV": 1.13, "largest_move_of_a_slab_atom_Å": 0.22, "wavenumbers_cm-1": "49i 25 38 59 97 126 200 257 450", "structure_Å": "Al1 0.00 0.00 1.21; Br2 -0.28 -0.40 3.43; Cl3 2.10 2.46 2.23; Ti(s) 0.06 0.25 -1.31; Al(s) 2.20 -1.17 -0.01; Al(s) -2.17 -1.15 -0.02; Al(s) 2.20 1.64 0.15; Al(s) -2.09 1.64 -0.01"}}, "run_times": ["a search for a fragment's poses with the learned potential PET-MAD (87 atoms): 599 s on 16 vCPUs (Intel Xeon).", "a search for a step's saddles with the learned potential PET-MAD (87 atoms): 1,306 s on 16 vCPUs (Intel Xeon).", "rev-vdW-DF2 search for a saddle and its ends in our DFT code, with the learned potential PET-MAD choosing the steps, 2 runs (87 atoms): 619 to 4,223 s each on 16 vCPUs (Intel Xeon).", "rev-vdW-DF2 relaxation of a slab in our DFT code (84 atoms): 24 s on 16 vCPUs (AMD EPYC).", "rev-vdW-DF2 single point on a slab in our DFT code, with a search for lower electronic states, 3 runs (84 to 87 atoms): 22 to 424 s each on 16 vCPUs (AMD EPYC, Intel Xeon).", "r²SCAN+rVV10 single point on a slab in our DFT code, with a search for lower electronic states, 2 runs (84 to 87 atoms): 85 to 118 s each on 16 vCPUs (AMD EPYC).", "optB88-vdW single point on a slab in our DFT code, with a search for lower electronic states, 2 runs (84 to 87 atoms): 35 to 43 s each on 16 vCPUs (AMD EPYC).", "RPBE single point on a slab in our DFT code, with a search for lower electronic states, 2 runs (84 to 87 atoms): 26 to 170 s each on 16 vCPUs (AMD EPYC, Intel Xeon).", "searches for saddles and their ends with a learned potential, and not DFT (87 atoms): 38 s on one shared H100.", "rev-vdW-DF2 force constants of an adsorbate by finite differences in our DFT code (87 atoms): 532 s on 16 vCPUs (Intel Xeon)."]}